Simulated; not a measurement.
{"subject": "A step of wet etching: the Si–Si bond of SiH₂(SiH₃)–SiH₃, attacked in water by HF₂⁻, with no further water molecules", "context": "The cluster is a free molecule that stands for one site of silicon, with no lattice to hold it. The etchant is met in buffered and dilute HF. Clusters and etchants are crossed systematically, so this needn't be a workable etch, and one step's rate isn't a film's etch rate.", "cluster_smiles": "[SiH3][SiH2:1][SiH3:2]", "etchant_smiles": "[F-:3].F", "numbered_atoms": "1 is the centre, 2 leaves it, and 3 or an atom like it attacks. Protons on N, O, S and halogens are free to move, so the names are of the starting forms.", "total_charge": -1, "method": {"search": "A learned potential (OrbMol-v2), with a correction for the solvent that we fitted to DFT, searched at random for the complexes, intermediates and saddles, with protons passing directly or by way of the other molecules. It kept only paths on which the named etchant breaks the named bond, though a water may bind the centre too, and which leave the cluster's other bonds whole. So an attack by another of the molecules, on another bond or on a capping group may be faster. Most of that search ran on a quicker network that we taught to copy the potential, which then refined the lowest. All structures are closed shells, so no path by way of radicals, or of the solid's own electrons and holes, was searched.", "structures_and_vibrations": "B3LYP-D4 in PySCF, in a C-PCM continuum of water with SMD's radii (but at least 2 Å for metals), then converged the lowest candidates, followed each saddle downhill to both its ends by relaxations in short steps, and gave the vibrations, by differences of its forces. Its basis is def2-SVP on H to F, and def2-TZVP on heavier atoms without the main groups' f functions, with diffuse functions on N, chalcogens and halogens. Every structure, vibration and energy here is from DFT or beyond. ", "energies": "Final energies are single points by PySCF, in the def2-TZVPD basis with density fitting, in SMD's continuum of water at 25 °C, with SMD18's radii for Br and I and at least 2 Å for each metal. Elements past Kr have def2's scalar-relativistic core potentials, and there is no other relativity, no spin–orbit coupling and no counterpoise correction. The second continuum is C-PCM, with 1.2 times the van der Waals radii (1.32 Å for H, and at least 2.4 Å for metals) and no surface tensions. The values in a vacuum are on the same structures. There most ions with two or more negative charges don't bind their last electrons, which only the basis holds in. CCSD(T) is a composite estimate of its basis limit in a vacuum, with ωB97M-V's solvation energy added: Hartree–Fock in quadruple zeta, MP2's correlation extrapolated from triple and quadruple zeta (both by PySCF), and Psi4's DLPNO-CCSD(T) less its local MP2 in triple zeta, with its normal cut-offs, but for a tight one on pairs and looser ones on triples. The bases are jun-cc-pV(n+d)Z for H, B to F and Al to Cl, cc-pwCVnZ for the d block, and aug-cc-pwCVnZ less its highest diffuse shell for the heavier p block, with core potentials from Cu on. The d block's outer cores and the heavier p block's d shells are correlated, and other cores are frozen. On 14 small reactions of ours, the local approximation was 0.014 eV (0.6% of their mean size) from canonical CCSD(T) on average, and at most 0.04 eV (3%), and bound every complex a little too weakly.", "charges_and_bond_orders": "Charges, Wiberg's bond orders (both in intrinsic atomic orbitals) and frontier levels are ωB97M-V's in SMD. Atoms are numbered by their lines in that point's own structure, and angles are in degrees.", "free_energies": "A free energy adds to each method's energy the zero-point and thermal terms of a rigid rotor and harmonic oscillator, with Grimme's free-rotor entropy for soft modes, at 1 mol/L. Each state is the lowest arrangement that was found for it, with no symmetry number or entropy of conformers, so values are for one bond. Changes of conformer and of hydrogen bonds, the moves of protons away from an intermediate's centre or within the reactants' and products' complexes, and a metal's uptake of water are all taken to be fast.", "barriers_and_rates": "The barrier is the largest rise in free energy along the path, from the separate reactants, their complex, or any intermediate that is reached before that rise's top. B3LYP-D4, with estimated thermal terms, judges which minima off the path are so reached. But where such a minimum seemed deep enough to raise the barrier, and its way in lay within about 30 kJ/mol of that top, ωB97M-V at 25 °C settles it for all methods. Every method's barrier is along the path that is lowest by ωB97M-V, which needn't be its own lowest. Rates are Eyring's, with no tunnelling or recrossing. The continuum is that of pure water at 25 °C at every temperature, which is a rough stand-in for a hot or concentrated bath, and its own entropy is counted in the energy. Bringing molecules together costs a gas's entropy here, so a barrier from the separate reactants probably grows too fast with temperature, by roughly 15 kJ/mol in 100 K, and these rates give no reliable activation energy."}, "known_errors": "These calculations missed their check against measurements, in every method. On 31 measured rates of molecules in water, ωB97M-V's barriers are 13 kJ/mol (17%) off on average, which is over a hundredfold in rate. It orders 49 of 53 clearly different pairs of molecules' rates rightly, but its differences are about as far off as the measured ones are large. Against 19 etch rates of Si, Ge and their compounds, each taken as one site's barrier, it's 27 kJ/mol (30%) off, and orders only 16 of 21 clear pairs rightly, so it doesn't predict selectivities. Its 22 activation energies are 30 kJ/mol (51%) too low on average. No molecule tested an oxidation, fluoride's attack on Si, or any bond of Si or Ge but Si–O, and nothing tested HfO₂, ZrO₂, a low-k film or any III–V compound but AlN. For Si–Si and Si–H bonds, ωB97M-V's barriers are 4 kJ/mol (5%) off on average against five etch rates of silicon, in baths with no oxidant. The continuum alone hydrates a small ion too weakly, so with few waters the separate reactants lie too high, by tens of kJ/mol where there are none, and the levels above them are too low. The barrier can still be much higher, with so little water to carry a proton or hydrate the group that leaves. In our own tests, three new searches in place of the one, with an earlier and less thorough way of following them up, moved 102 barriers by 4 kJ/mol (6%) on average, 13 of them by over 10, and by at most 26. Converging and vibrating the structures again in a triple-zeta basis on every atom moved 21 smaller cases' barriers by 1.2 kJ/mol (1.4%) on average, and by at most 4. The forces leave out the grid's response. Adding it, on a finer grid, moved 34 structures' free energies by 0.3 kJ/mol on average (0.4% of a typical barrier), and by at most 3.", "separate_reactants": {"about": "The zero of every level is the cluster alone at 1 mol/L, and the etchant together with its waters at 1 mol/L, each in the continuum.", "cluster": {"centre": "Si2", "centre's_charge": 0.2, "centre's_neighbours": [{"atoms": "Si2–Si3", "group": "SiH₃, which leaves", "length_ang": 2.348, "bond_order": 1.01, "charge": 0.4}, {"atoms": "Si2–Si1", "group": "SiH₃", "length_ang": 2.347, "bond_order": 1.01, "charge": 0.4, "angle_from_the_leaving_atom": 111}, {"atoms": "Si2–H7", "group": "H", "length_ang": 1.489, "bond_order": 0.96, "charge": -0.11, "angle_from_the_leaving_atom": 110}, {"atoms": "Si2–H8", "group": "H", "length_ang": 1.489, "bond_order": 0.96, "charge": -0.11, "angle_from_the_leaving_atom": 110}], "highest_filled_eV": -9.796, "lowest_empty_eV": 1.121}, "etchant_with_its_waters": {"molecules": "HF₂⁻", "highest_filled_eV": -11.583}}, "mechanism": "associative: the centre takes a new group, and the bond breaks afterwards", "lowest_path_found": [{"point": "the reactants' complex", "molecules": "Si₃H₈ + HF₂⁻", "free_energy_at_25_C_kJ_per_mol": {"ωB97M-V": 23.2, "PBE0-D3(BJ)": 29.9, "r²SCAN-D4": 23.1, "LC-ωPBE-D3(BJ)": 29.5, "CCSD(T)": 27.5, "ωB97M-V in C-PCM": 24.8}, "energy_without_thermal_terms_by_ωB97M-V_kJ_per_mol": -14.2, "centre": "Si2", "centre's_charge": 0.21, "centre's_neighbours": [{"atoms": "Si2–Si3", "group": "SiH₃, which leaves", "length_ang": 2.345, "bond_order": 1.0, "charge": 0.41}, {"atoms": "Si2–Si1", "group": "SiH₃", "length_ang": 2.346, "bond_order": 1.0, "charge": 0.41, "angle_from_the_leaving_atom": 112}, {"atoms": "Si2–H9", "group": "H", "length_ang": 1.488, "bond_order": 0.96, "charge": -0.12, "angle_from_the_leaving_atom": 110}, {"atoms": "Si2–H10", "group": "H", "length_ang": 1.494, "bond_order": 0.94, "charge": -0.14, "angle_from_the_leaving_atom": 109}]}, {"point": "saddle 1", "what": "Between the two ends of its descents, Si2–F4 forms.", "unstable_mode_per_cm": "334i", "that_mode_mostly_changes": ["Si3–H13", "Si2–H9"], "free_energy_at_25_C_kJ_per_mol": {"ωB97M-V": 69.1, "PBE0-D3(BJ)": 76.8, "r²SCAN-D4": 74.4, "LC-ωPBE-D3(BJ)": 87.0, "CCSD(T)": 73.1, "ωB97M-V in C-PCM": 71.0}, "energy_without_thermal_terms_by_ωB97M-V_kJ_per_mol": 35.6, "centre": "Si2", "centre's_charge": 0.59, "centre's_neighbours": [{"atoms": "Si2–Si3", "group": "SiH₃, which leaves", "length_ang": 2.515, "bond_order": 0.77, "charge": 0.13}, {"atoms": "Si2–Si1", "group": "SiH₃", "length_ang": 2.343, "bond_order": 0.96, "charge": 0.32, "angle_from_the_leaving_atom": 89}, {"atoms": "Si2–F4", "group": "F", "length_ang": 1.785, "bond_order": 0.34, "charge": -0.71, "hydrogen_bonds_accepted": 0, "angle_from_the_leaving_atom": 176}, {"atoms": "Si2–H9", "group": "H", "length_ang": 1.501, "bond_order": 0.88, "charge": -0.2, "angle_from_the_leaving_atom": 87}, {"atoms": "Si2–H10", "group": "H", "length_ang": 1.495, "bond_order": 0.89, "charge": -0.18, "angle_from_the_leaving_atom": 88}], "other_changing_bonds": [{"atoms": "Si3–H13", "length_ang": 1.514, "bond_order": 0.95}, {"atoms": "F5–H14", "length_ang": 0.938, "bond_order": 0.74}]}, {"point": "intermediate 1", "what": "an adduct", "molecules": "Si₃H₈F⁻ + HF", "free_energy_at_25_C_kJ_per_mol": {"ωB97M-V": 51.4, "PBE0-D3(BJ)": 52.7, "r²SCAN-D4": 45.4, "LC-ωPBE-D3(BJ)": 62.2, "CCSD(T)": 57.2, "ωB97M-V in C-PCM": 52.0}, "energy_without_thermal_terms_by_ωB97M-V_kJ_per_mol": 13.3, "centre": "Si2", "centre's_charge": 0.56, "centre's_neighbours": [{"atoms": "Si2–Si3", "group": "SiH₃, which leaves", "length_ang": 2.341, "bond_order": 0.96, "charge": 0.35}, {"atoms": "Si2–Si1", "group": "SiH₃", "length_ang": 2.341, "bond_order": 0.96, "charge": 0.35, "angle_from_the_leaving_atom": 118}, {"atoms": "Si2–F4", "group": "F", "length_ang": 1.762, "bond_order": 0.38, "charge": -0.69, "hydrogen_bonds_accepted": 0, "angle_from_the_leaving_atom": 97}, {"atoms": "Si2–H9", "group": "H", "length_ang": 1.491, "bond_order": 0.91, "charge": -0.17, "angle_from_the_leaving_atom": 120}, {"atoms": "Si2–H10", "group": "H", "length_ang": 1.676, "bond_order": 0.53, "charge": -0.31, "angle_from_the_leaving_atom": 83}]}, {"point": "saddle 2", "what": "Between the two ends of its descents, Si2–Si3 breaks.", "unstable_mode_per_cm": "254i", "that_mode_mostly_changes": ["Si2–Si3"], "free_energy_at_25_C_kJ_per_mol": {"ωB97M-V": 72.6, "PBE0-D3(BJ)": 79.4, "r²SCAN-D4": 75.4, "LC-ωPBE-D3(BJ)": 92.7, "CCSD(T)": 78.7, "ωB97M-V in C-PCM": 73.4}, "energy_without_thermal_terms_by_ωB97M-V_kJ_per_mol": 36.5, "note": "By ωB97M-V, with the thermal terms, it lies under a neighbouring minimum, and so is no barrier from that side.", "centre": "Si2", "centre's_charge": 0.66, "centre's_neighbours": [{"atoms": "Si2–Si3", "group": "SiH₃, which leaves", "length_ang": 2.693, "bond_order": 0.61, "charge": 0.01}, {"atoms": "Si2–Si1", "group": "SiH₃", "length_ang": 2.337, "bond_order": 0.97, "charge": 0.33, "angle_from_the_leaving_atom": 87}, {"atoms": "Si2–F4", "group": "F", "length_ang": 1.743, "bond_order": 0.39, "charge": -0.69, "hydrogen_bonds_accepted": 0, "angle_from_the_leaving_atom": 172}, {"atoms": "Si2–H9", "group": "H", "length_ang": 1.485, "bond_order": 0.9, "charge": -0.18, "angle_from_the_leaving_atom": 89}, {"atoms": "Si2–H10", "group": "H", "length_ang": 1.49, "bond_order": 0.89, "charge": -0.17, "angle_from_the_leaving_atom": 78}]}, {"point": "intermediate 2", "what": "an intermediate with the bond broken and a new group on the centre", "molecules": "Si₂H₅F + SiH₃⁻ + HF", "free_energy_at_25_C_kJ_per_mol": {"ωB97M-V": 73.6, "PBE0-D3(BJ)": 82.2, "r²SCAN-D4": 76.0, "LC-ωPBE-D3(BJ)": 95.6, "CCSD(T)": 82.7, "ωB97M-V in C-PCM": 75.1}, "energy_without_thermal_terms_by_ωB97M-V_kJ_per_mol": 35.5, "centre": "Si2", "centre's_charge": 0.82, "centre's_neighbours": [{"atoms": "Si2–Si3", "group": "SiH₃, which leaves", "length_ang": 3.108, "bond_order": 0.25, "charge": -0.11}, {"atoms": "Si2–Si1", "group": "SiH₃", "length_ang": 2.342, "bond_order": 0.98, "charge": 0.35, "angle_from_the_leaving_atom": 82}, {"atoms": "Si2–F4", "group": "F", "length_ang": 1.675, "bond_order": 0.52, "charge": -0.63, "hydrogen_bonds_accepted": 0, "angle_from_the_leaving_atom": 165}, {"atoms": "Si2–H9", "group": "H", "length_ang": 1.477, "bond_order": 0.92, "charge": -0.16, "angle_from_the_leaving_atom": 87}, {"atoms": "Si2–H10", "group": "H", "length_ang": 1.481, "bond_order": 0.9, "charge": -0.16, "angle_from_the_leaving_atom": 64}]}, {"point": "saddle 3", "what": "Between the two ends of its descents, H14 moves from F5 to Si3.", "unstable_mode_per_cm": "136i", "that_mode_mostly_changes": ["Si3–H14", "F5–H14"], "free_energy_at_25_C_kJ_per_mol": {"ωB97M-V": 70.8, "PBE0-D3(BJ)": 83.4, "r²SCAN-D4": 73.2, "LC-ωPBE-D3(BJ)": 91.9, "CCSD(T)": 81.8, "ωB97M-V in C-PCM": 73.2}, "energy_without_thermal_terms_by_ωB97M-V_kJ_per_mol": 42.7, "note": "By ωB97M-V, with the thermal terms, it lies under a neighbouring minimum, and so is no barrier from that side.", "centre": "Si2", "centre's_charge": 0.89, "centre's_neighbours": [{"atoms": "Si2–Si3", "group": "SiH₃, which leaves", "length_ang": 3.534, "bond_order": 0.07, "charge": -0.07}, {"atoms": "Si2–Si1", "group": "SiH₃", "length_ang": 2.352, "bond_order": 0.98, "charge": 0.36, "angle_from_the_leaving_atom": 79}, {"atoms": "Si2–F4", "group": "F", "length_ang": 1.652, "bond_order": 0.58, "charge": -0.61, "hydrogen_bonds_accepted": 0, "angle_from_the_leaving_atom": 160}, {"atoms": "Si2–H9", "group": "H", "length_ang": 1.479, "bond_order": 0.92, "charge": -0.16, "angle_from_the_leaving_atom": 90}, {"atoms": "Si2–H10", "group": "H", "length_ang": 1.48, "bond_order": 0.91, "charge": -0.16, "angle_from_the_leaving_atom": 57}], "other_changing_bonds": [{"atoms": "Si3–H14", "length_ang": 1.905, "bond_order": 0.48}, {"atoms": "F5–H14", "length_ang": 1.108, "bond_order": 0.42}]}, {"point": "the products' complex", "molecules": "Si₂H₅F₂⁻ + SiH₄", "free_energy_at_25_C_kJ_per_mol": {"ωB97M-V": -82.6, "PBE0-D3(BJ)": -48.4, "r²SCAN-D4": -66.1, "LC-ωPBE-D3(BJ)": -59.4, "CCSD(T)": -71.9, "ωB97M-V in C-PCM": -80.9}, "energy_without_thermal_terms_by_ωB97M-V_kJ_per_mol": -121.0, "centre": "Si2", "centre's_charge": 0.99, "centre's_neighbours": [{"atoms": "Si2–Si3", "group": "SiH₄, which leaves", "length_ang": 4.015, "bond_order": 0, "charge": 0.57}, {"atoms": "Si2–Si1", "group": "SiH₃", "length_ang": 2.358, "bond_order": 0.94, "charge": 0.29}, {"atoms": "Si2–F4", "group": "F", "length_ang": 1.779, "bond_order": 0.41, "charge": -0.7, "hydrogen_bonds_accepted": 0}, {"atoms": "Si2–F5", "group": "F", "length_ang": 1.793, "bond_order": 0.4, "charge": -0.7, "hydrogen_bonds_accepted": 0}, {"atoms": "Si2–H9", "group": "H", "length_ang": 1.492, "bond_order": 0.9, "charge": -0.2}, {"atoms": "Si2–H10", "group": "H", "length_ang": 1.491, "bond_order": 0.88, "charge": -0.21}]}], "barrier": {"at_25_C_kJ_per_mol": {"ωB97M-V": 73.6, "PBE0-D3(BJ)": 83.4, "r²SCAN-D4": 76.0, "LC-ωPBE-D3(BJ)": 95.6, "CCSD(T)": 82.7, "ωB97M-V in C-PCM": 75.1}, "range_over_the_methods_kJ_per_mol": 22.0, "that_range_as_percent_of_ωB97M-V's_barrier": 30, "by_ωB97M-V_it_runs": "from the separate reactants to intermediate 2", "its_parts_by_ωB97M-V_kJ_per_mol": {"energy_in_a_vacuum": -69.7, "the_continuum": 105.1, "zero_point_energy": 4.5, "thermal_enthalpy": 3.6, "minus_T_times_entropy": 30.1}, "the_same_rise_by_the_structures'_B3LYP-D4_kJ_per_mol": 100.4}, "rates": [{"celsius": 25, "barrier_by_ωB97M-V_kJ_per_mol": 73.6, "log10_of_the_rate_per_second_with_1_mol_per_L_of_etchant": {"ωB97M-V": -0.1, "PBE0-D3(BJ)": -1.8, "r²SCAN-D4": -0.5, "LC-ωPBE-D3(BJ)": -4.0, "CCSD(T)": -1.7, "ωB97M-V in C-PCM": -0.4}, "log10_of_the_dilute_rate_constant_from_the_separate_reactants_by_ωB97M-V_L_per_mol_s": -0.1}, {"celsius": 80, "barrier_by_ωB97M-V_kJ_per_mol": 79.5, "log10_of_the_rate_per_second_with_1_mol_per_L_of_etchant": {"ωB97M-V": 1.1, "PBE0-D3(BJ)": -0.4, "r²SCAN-D4": 0.8, "LC-ωPBE-D3(BJ)": -2.1, "CCSD(T)": -0.2, "ωB97M-V in C-PCM": 0.9}}], "another_path": {"mechanism": "direct: no adduct of the new group was found to lie on the path", "points": ["the reactants' complex", {"point": "saddle 4", "what": "Between the two ends of its descents, Si2–F4 forms, Si2–Si3 breaks and H14 moves from F4 to F5.", "unstable_mode_per_cm": "214i", "that_mode_mostly_changes": ["F4–H14"], "free_energy_at_25_C_kJ_per_mol": {"ωB97M-V": 73.8, "PBE0-D3(BJ)": 80.4, "r²SCAN-D4": 76.3, "LC-ωPBE-D3(BJ)": 93.2, "CCSD(T)": 79.2, "ωB97M-V in C-PCM": 74.4}, "energy_without_thermal_terms_by_ωB97M-V_kJ_per_mol": 36.9, "centre": "Si2", "centre's_charge": 0.64, "centre's_neighbours": [{"atoms": "Si2–Si3", "group": "SiH₃, which leaves", "length_ang": 2.649, "bond_order": 0.65, "charge": 0.03}, {"atoms": "Si2–Si1", "group": "SiH₃", "length_ang": 2.337, "bond_order": 0.97, "charge": 0.33, "angle_from_the_leaving_atom": 86}, {"atoms": "Si2–F4", "group": "F", "length_ang": 1.747, "bond_order": 0.39, "charge": -0.69, "hydrogen_bonds_accepted": 0, "angle_from_the_leaving_atom": 171}, {"atoms": "Si2–H9", "group": "H", "length_ang": 1.491, "bond_order": 0.88, "charge": -0.17, "angle_from_the_leaving_atom": 78}, {"atoms": "Si2–H10", "group": "H", "length_ang": 1.49, "bond_order": 0.88, "charge": -0.19, "angle_from_the_leaving_atom": 92}], "other_changing_bonds": [{"atoms": "F4–H14", "length_ang": 4.054, "bond_order": 0}, {"atoms": "F5–H14", "length_ang": 0.948, "bond_order": 0.71}]}, "intermediate 2", "saddle 3", "the products' complex"], "barrier_at_25_C_kJ_per_mol": {"ωB97M-V": 73.8, "PBE0-D3(BJ)": 83.4, "r²SCAN-D4": 76.3, "LC-ωPBE-D3(BJ)": 95.6, "CCSD(T)": 82.7, "ωB97M-V in C-PCM": 75.1}}, "net_reaction": {"about": "That bond's reaction with the neutral reagent, between separate molecules in the continuum with no explicit water, each at 1 mol/L but for water, which is pure. Against eight measured equilibria, ωB97M-V's net reactions are 28 kJ/mol (109%) too favourable for the four in which HF replaces a borate's OH, and 6 (47%) off on average for the rest. Against the NBS tables (Wagman et al., J. Phys. Chem. Ref. Data 11, Suppl. 2, 1982), ωB97M-V in SMD hydrates a lone HF 14 kJ/mol (43%) too weakly, and a water 4 kJ/mol (16%) too strongly, which by itself makes the side with HF too high.", "smiles": "F + [SiH3][SiH2][SiH3] >> F[SiH2][SiH3] + [SiH4]", "free_energy_at_25_C_kJ_per_mol": {"ωB97M-V": -104.9, "PBE0-D3(BJ)": -81.4, "r²SCAN-D4": -97.3, "LC-ωPBE-D3(BJ)": -89.7, "CCSD(T)": -98.3, "ωB97M-V in C-PCM": -106.2}, "energy_without_thermal_terms_by_ωB97M-V_kJ_per_mol": -98.1}, "other_saddles_or_held_points": {"about": "These are the structures' own B3LYP-D4 energies, with no thermal terms, above the reactants' complex. None is on the paths above.", "list": [{"between": ["the reactants' complex", "the products' complex"], "is_a_saddle": true, "energy_kJ_per_mol": 112.8, "changing_bonds_ang": ["Si–Si 2.98", "Si–H 2.57", "F–H 1.94"]}]}, "starts_in_the_search": 11759, "series": ["Si–SiH₃, with H or SiH₃ on the centre, in which what changes is the number of SiH₃ groups on the centre", "Si(SiH₃)–SiH₃, with H or OH on the centre, in which what changes is the number of OH groups on the centre", "Si(SiH₃)–SiH₃, with H or F on the centre, in which what changes is the number of F groups on the centre", "MH₂ with two M′H₃ groups, one of which leaves, in which what changes is the elements M and M′", "SiH₂(SiH₃)–SiH₃ with each etchant"], "structures_ang": {"the separate cluster": ["Si 0.111 -1.782 0.814", "Si -0.860 0.305 0.353", "Si 0.521 1.559 -1.073", "H 0.327 -2.533 -0.451", "H 1.427 -1.596 1.481", "H -0.759 -2.597 1.703", "H -2.189 0.105 -0.289", "H -1.071 1.049 1.626", "H -0.070 2.893 -1.359", "H 0.709 0.839 -2.360", "H 1.854 1.757 -0.445"], "the reactants' complex": ["Si -1.612 -1.173 -0.425", "Si -0.391 0.065 1.151", "Si 0.485 2.038 0.236", "F 1.182 -0.453 -1.292", "F 2.682 -2.018 -0.572", "H -1.824 -0.402 -1.677", "H -2.965 -1.505 0.111", "H -0.951 -2.462 -0.753", "H 0.706 -0.767 1.715", "H -1.281 0.409 2.301", "H 0.086 3.216 1.061", "H 1.970 2.023 0.198", "H -0.033 2.281 -1.135", "H 1.945 -1.253 -0.919"], "saddle 1": ["Si 1.026 1.987 -0.522", "Si 0.540 -0.285 -0.827", "Si -1.398 -0.035 0.756", "F 1.901 -0.576 -1.946", "F -0.123 -3.729 1.095", "H -0.195 2.806 -0.781", "H 2.121 2.584 -1.348", "H 1.395 2.230 0.904", "H 1.098 -1.305 0.121", "H -0.437 -0.729 -1.869", "H -1.196 0.676 2.069", "H -2.664 0.586 0.227", "H -1.868 -1.400 1.211", "H -0.199 -2.812 0.911"], "intermediate 1": ["Si -1.669 -0.186 1.393", "Si -0.457 0.460 -0.503", "Si 1.794 1.035 -0.208", "F -1.091 2.098 -0.637", "F 0.621 -2.698 -1.822", "H -2.553 -1.348 1.083", "H -0.724 -0.643 2.452", "H -2.540 0.856 2.014", "H -0.954 0.089 -1.858", "H 0.144 -1.096 -0.343", "H 2.302 0.418 1.051", "H 2.629 0.484 -1.316", "H 2.102 2.494 -0.129", "H 0.396 -1.962 -1.175"], "saddle 2": ["Si 1.667 -0.134 0.918", "Si -0.593 -0.718 1.024", "Si -0.692 -0.195 -1.616", "F -0.618 -1.275 2.675", "F -0.766 2.760 -0.037", "H 2.437 -0.296 2.190", "H 1.825 1.287 0.498", "H 2.355 -0.971 -0.105", "H -1.635 0.317 1.244", "H -1.027 -2.030 0.466", "H -2.025 -0.677 -2.135", "H 0.287 -1.071 -2.354", "H -0.543 1.114 -2.373", "H -0.672 1.887 -0.396"], "intermediate 2": ["Si 1.674 -0.071 0.960", "Si -0.561 -0.713 1.239", "Si -0.696 0.037 -1.774", "F -0.571 -1.510 2.712", "F -0.790 2.595 -0.061", "H 2.476 -0.468 2.156", "H 1.808 1.399 0.806", "H 2.282 -0.739 -0.219", "H -1.544 0.363 1.481", "H -1.062 -1.774 0.335", "H -2.060 -0.519 -2.117", "H 0.181 -1.151 -2.080", "H -0.434 0.885 -3.005", "H -0.703 1.665 -0.433"], "saddle 3": ["Si 1.722 -0.199 0.986", "Si -0.521 -0.756 1.420", "Si -0.754 0.294 -1.946", "F -0.473 -1.753 2.737", "F -1.062 2.595 -0.039", "H 2.446 -0.192 2.288", "H 1.869 1.134 0.358", "H 2.346 -1.229 0.117", "H -1.370 0.381 1.837", "H -1.187 -1.560 0.372", "H -1.936 -0.593 -2.261", "H 0.362 -0.725 -1.913", "H -0.503 0.920 -3.302", "H -0.939 1.682 -0.654"], "the products' complex": ["Si 1.881 -0.410 0.276", "Si -0.040 -1.711 -0.148", "Si -1.499 2.029 -0.113", "F 0.123 -1.517 -1.909", "F -0.208 -1.917 1.625", "H 2.978 -1.259 0.835", "H 2.457 0.284 -0.913", "H 1.626 0.643 1.303", "H 0.072 -3.191 -0.300", "H -1.395 -1.092 -0.199", "H -2.698 1.470 -0.782", "H -1.624 3.507 -0.044", "H -0.285 1.682 -0.891", "H -1.389 1.484 1.261"], "saddle 4": ["Si 1.273 -0.749 1.257", "Si 0.980 0.506 -0.693", "Si -1.445 -0.554 -0.810", "F 2.626 1.070 -0.851", "F -1.645 2.210 1.023", "H 0.872 -2.168 1.037", "H 0.380 -0.203 2.318", "H 2.655 -0.776 1.825", "H 0.974 -0.107 -2.052", "H 0.433 1.886 -0.556", "H -2.229 -0.037 -1.992", "H -1.181 -1.984 -1.202", "H -2.520 -0.709 0.241", "H -1.173 1.615 0.454"]}, "run_times": ["search by a learned potential (OrbMol-v2) plus a model of solvation, 2 runs (11 to 14 atoms): 46 to 1,213 s each on 16 vCPUs (AMD EPYC).", "convergence of saddles, with the descents to their ends, by B3LYP-D4 in C-PCM water, in PySCF, 8 runs (14 atoms): 133 to 1,527 s each on 4 vCPUs (AMD EPYC, Intel Xeon).", "relaxation of the lowest candidates by B3LYP-D4 in C-PCM water, in PySCF, 10 runs (2 to 14 atoms): 12 to 418 s each on 4 vCPUs (AMD EPYC, Intel Xeon).", "vibrations by B3LYP-D4 in C-PCM water, in PySCF, 8 runs (14 atoms): 76 to 150 s each on 16 vCPUs (AMD EPYC, Intel Xeon).", "vibrations by B3LYP-D4 in C-PCM water, in PySCF, 5 runs (2 to 11 atoms): 6 to 121 s each on 4 vCPUs (AMD EPYC).", "search by a learned potential (OrbMol-v2) plus a model of solvation, 4 runs (2 to 8 atoms): 11 to 25 s each on 4 vCPUs (AMD EPYC).", "def2-TZVPD single points in PySCF, in four functionals in SMD water, and in ωB97M-V also in C-PCM and a vacuum, 13 runs (2 to 14 atoms): 11 to 190 s each on 4 vCPUs (AMD EPYC, Intel Xeon)."]}